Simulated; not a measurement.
{"formula": "MgMn5Br12", "space_group": "C2/m", "property": "Bader charges", "method": {"name": "r²SCAN+U+rVV10 (U = 1.7 eV on Mn), with Bader's analysis of the density", "program": "our DFT code", "known_error": "In our tests on over 100 crystals, our DFT code's and VASP's mean charges of an element differed by 0.01 e in the median, and by about 0.3 e at most, in perchlorates, where our DFT code's match a calculation with all the electrons."}, "notes": ["Sites are numbered by element in the order of the structure's list, and are given only where an element's atoms differ by 0.05 e or more.", "A Bader charge is not an oxidation state: in a salt it's usually smaller, and in an alloy it also counts how the atoms share the space.", "Our own script averages the atoms' charges, and gives any maximum of the density on a bond between two like atoms of a non-metal or metalloid to those atoms.", "The remaining notes are on the crystal's structure and ground state.", "In our tests on five chlorides and bromides, the gap in r²SCAN with a U was up to 1.5 eV too narrow.", "r²SCAN+U+rVV10 can choose the wrong magnetic order, or give one to a crystal that really has none."], "caution": "The crystal's structure or ground state is in some doubt; see the notes after the results.", "structure": {"cell": {"a": 6.678, "b": 11.568, "c": 12.71, "beta": 100.08}, "sites": [["Mg", "2a", 0, 0, 0], ["Mn", "2d", 0, 0.5, 0.5], ["Mn", "4g", 0, 0.3333, 0], ["Mn", "4h", 0, 0.1667, 0.5], ["Br", "4i", 0.2072, 0, 0.6214], ["Br", "4i", 0.3709, 0, 0.1206], ["Br", "8j", 0.1252, 0.1654, 0.8794], ["Br", "8j", 0.2071, 0.3333, 0.6214]], "relaxed_in": "r²SCAN+U+rVV10 (U = 1.7 eV on Mn)", "starting_structure": "a guess, made by putting other elements into another crystal's structure, and relaxing or resizing it with learned potentials"}, "values": {"mean_charges_e": {"Mg": 1.71, "Mn": 1.35, "Br": -0.71}, "charges_of_unlike_sites_e": {"Br1": -0.68, "Br2": -0.74, "Br3": -0.74, "Br4": -0.68}, "mean_basin_volumes_Å3": {"Mg": 5.9, "Mn": 12.1, "Br": 34.7}}, "ground_state": {"method": "r²SCAN+U+rVV10", "program": "our DFT code", "energy_above_hull_meV_per_atom": 0, "magnetic_order": "ferrimagnetic", "kind_of_order_is_decided_in_this_method": false}, "notes_on_the_results": {"notes": ["The remaining notes are on the crystal's structure and ground state.", "The magnetic order is undecided, since the lowest states are too close to rank with confidence.", "The gap depends on the order: in r²SCAN+U+rVV10 and on the same k-points, another state, with opposed spins and no net moment, has a gap that is 0.38 eV wider."]}, "run_times": {"this_property": ["Our DFT code, r²SCAN+U+rVV10 single point with Bader charges (18 atoms, 96 k-points, spin-polarised): 63 s on 16 vCPUs (Intel Xeon)."]}}